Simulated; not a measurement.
{"material": "PdGa₅ on 4H-SiC(000-1)", "family": "contacts to silicon carbide", "design": {"semiconductor": "4H-SiC", "face": "(000-1)", "contact": "PdGa5"}, "name": "PdGa₅ on 4H-SiC(000-1)", "semiconductor": "4H-SiC", "semiconductor_face": "(000-1)", "contact": "PdGa5", "contact_structure": "relaxed from COD 1522867", "contact_space_group": "I4/mcm", "spin": "none, so any magnetic order is left out", "terminating_element": null, "segregated_element": null, "method": "Periodic cells of alternating semiconductor and contact, each with two interfaces and its own orientation of the contact, which takes the strain. The learned potential PET-MAD chose each cell's endings and arrangement. Our DFT code then relaxed all but the semiconductor's middle in r²SCAN (PAW, 480 eV). A barrier joins r²SCAN's Fermi level to the bulk's HSE06 band edges through the electrostatic potential in that middle, with spin–orbit coupling in the valence edge. It is the named face's, and the interface energy is the mean of that face's and the opposite one's. The interface energy is against the bulk semiconductor and the strained contact, whose strain energy is the learned potential's, at the chemical potentials given, which are in the middle of any range that is left free, and against the pure element for any added atoms. That with no reservoir has each cell at the potentials that favour it least, of those that the two crystals allow. A relaxation has settled once its forces are under 0.12 eV/Å and the next step promises under 0.03 eV, or once they are under 0.35 eV/Å and two steps have gained under 0.03 eV.", "check_against_measurements": {"summary": "This method failed its comparison with measurements on such contacts. Against 8 published barriers of cleanly laid or reacted contacts on bare 6H-SiC, it was 0.39 eV off (root mean square), and 0.18 eV too high on average. Seven more, on oxygen-covered 3C-SiC, were 0.71 eV too low. Over all 15, the difference between two contacts was 0.51 eV off, which is worse than the 0.41 eV of predicting none, and had the right sign in only 12 of 23 pairs that differ by 0.2 eV or more. Most compounds, and interface energies, are unchecked. The calculated gaps are 0.11 to 0.14 eV under the measured ones in Hara's thesis (Kyoto University). So these values are this method's, and aren't known to be a real contact's.", "properties": {}}, "notes": ["with one cell, the barrier is that of the arrangement found, and another search could give a different one", "on this polar face the barrier is rough, as the potential's slope in the semiconductor's middle is followed in a straight line to the face", "every interface is clean and at 0 K; the search lets the outer 3 to 4 Å of each crystal mix, which for a reactive metal can take up most or all of the contact, as that may be only 11 Å thick", "the search is short and can miss the lowest arrangement, and the barriers have no image lowering or band bending", "the k-mesh is shifted to leave out the zone's centre, so states at a band's very edge aren't sampled; a negative barrier means that the Fermi level lies in the band, and its size is rough", "VASP supplied the band edges' small steps from the k-mesh to the true extrema, and the spin–orbit shift", "the search could add or remove outer atoms, so the element that meets the contact needn't be the one that usually ends this face"], "electron_barrier_eV": 2.4, "hole_barrier_eV": 0.73, "hse06_band_gap_eV": 3.14, "interface_energy_J_per_m2": 1.35, "interface_energy_with_no_reservoir_J_per_m2": 1.4, "values_are": "means over the cells", "cells_without_a_result": 0, "barrier_standard_error_eV": 0.27, "barrier_standard_error_is": "from the 0.27 eV by which such a contact's cells usually scatter", "chemical_potentials_against_the_elements_eV": {"Si": -0.36, "C": -0.36, "Pd": -0.66, "Ga": -0.13}, "cells": [{"contact_face": "(103)", "contact_strains_percent": [-1.8, -4.4], "area_angstrom2": 65.5, "formula": "C72Ga47Pd10Si72", "electron_barrier_eV": 2.4, "hole_barrier_eV": 0.73, "interface_energy_J_per_m2": 1.35, "rough_electron_barrier_at_the_opposite_face_eV": 1.44, "k_mesh": [4, 4, 1], "largest_force_eV_per_angstrom": 0.063, "relaxation_settled": true, "thickest_mixed_layer_angstrom": 0.0, "contact_atoms": 57, "contact_atoms_over_3.6_angstrom_from_the_semiconductors": 41, "structure_from_the_learned_potential": {"lattice_angstrom": [[-3.076, 5.327, 0.0], [-7.689, -7.991, 0.0], [-1.39, -4.271, 37.776]], "species": ["Ga", "Ga", "Ga", "Ga", "Pd", "Pd", "Pd", "Ga", "Ga", "Ga", "Ga", "Ga", "Ga", "Ga", "Si", "Si", "Si", "Si", "Si", "Si", "Si", "Si", "C", "C", "C", "C", "C", "C", "C", "C", "Si", "Si", "Si", "Si", "Si", "Si", "Si", "Si", "C", "C", "C", "C", "C", "C", "C", "C", "Si", "Si", "Si", "Si", "Si", "Si", "Si", "Si", "C", "C", "C", "C", "C", "C", "C", "C", "Si", "Si", "Si", "Si", "Si", "Si", "Si", "Si", "C", "C", "C", "C", "C", "C", "C", "C", "Si", "Si", "Si", "Si", "Si", "Si", "Si", "Si", "C", "C", "C", "C", "C", "C", "C", "C", "Si", "Si", "Si", "Si", "Si", "Si", "Si", "Si", "C", "C", "C", "C", "C", "C", "C", "C", "Si", "Si", "Si", "Si", "Si", "Si", "Si", "Si", "C", "C", "C", "C", "C", "C", "C", "C", "Si", "Si", "Si", "Si", "Si", "Si", "Si", "Si", "C", "C", "C", "C", "C", "C", "C", "C", "Si", "Si", "Si", "Si", "Si", "Si", "Si", "Si", "C", "C", "C", "C", "C", "C", "C", "C", "Ga", "Ga", "Ga", "Ga", "Ga", "Ga", "Ga", "Pd", "Ga", "Pd", "Ga", "Ga", "Ga", "Ga", "Ga", "Ga", "Pd", "Ga", "Ga", "Ga", "Ga", "Ga", "Pd", "Ga", "Ga", "Ga", "Ga", "Ga", "Pd", "Ga", "Ga", "Ga", "Ga", "Ga", "Pd", "Ga", "Ga", "Ga", "Ga", "Ga", "Pd", "Ga", "Ga"], "cartesian_positions_angstrom": [[-4.951, -4.555, -15.155], [-7.524, -5.129, -15.153], [-6.802, -1.63, -14.68], [-1.502, -1.241, -14.48], [-9.606, -3.717, -14.6], [-4.516, -0.445, -14.055], [-6.158, -5.196, -12.912], [-4.679, -2.739, -12.879], [-4.716, 2.079, -12.914], [-2.568, 0.362, -12.737], [-1.294, 2.636, -12.784], [-7.474, -7.564, -12.792], [-7.749, -2.965, -12.825], [-6.595, 0.175, -12.737], [-6.154, -5.311, -10.463], [-3.038, 0.002, -10.382], [-4.614, 2.632, -10.428], [-4.63, -2.655, -10.402], [-7.681, -7.97, -10.387], [-9.212, -5.314, -10.361], [-7.703, -2.672, -10.38], [-6.179, 0.002, -10.358], [-3.067, -1.786, -9.796], [-3.089, 3.553, -9.795], [-4.608, 0.866, -9.774], [-9.22, -1.755, -9.762], [-6.164, -1.774, -9.764], [-1.52, 0.903, -9.726], [-4.633, -4.423, -9.753], [-7.677, -4.437, -9.74], [-3.072, -1.78, -7.889], [-3.081, 3.555, -7.886], [-4.611, 0.885, -7.876], [-9.227, -1.765, -7.876], [-1.531, 0.896, -7.855], [-4.622, -4.433, -7.87], [-7.686, -4.437, -7.864], [-6.155, -1.775, -7.869], [-4.61, -0.891, -7.263], [-6.15, 1.776, -7.259], [-9.233, -3.547, -7.261], [-1.54, -0.888, -7.257], [-3.079, 1.781, -7.256], [-7.689, -0.882, -7.25], [-7.684, -6.209, -7.238], [-6.154, -3.545, -7.242], [-7.687, -6.212, -5.348], [-6.152, -3.548, -5.349], [-4.612, -0.888, -5.358], [-9.23, -3.549, -5.358], [-7.689, -0.885, -5.352], [-6.151, 1.778, -5.357], [-1.538, -0.887, -5.356], [-3.077, 1.78, -5.355], [-9.226, -1.775, -4.721], [-4.613, -4.437, -4.722], [-3.075, -1.774, -4.725], [-7.692, -4.436, -4.721], [-6.151, -1.773, -4.722], [-4.613, 0.888, -4.726], [-3.077, 3.554, -4.724], [-1.539, 0.89, -4.724], [-9.227, -1.776, -2.832], [-4.614, -4.44, -2.832], [-3.076, -1.776, -2.832], [-7.69, -4.44, -2.832], [-6.152, -1.776, -2.832], [-4.614, 0.888, -2.832], [-3.076, 3.552, -2.832], [-1.538, 0.888, -2.832], [-7.69, -2.664, -2.209], [-6.152, 0.0, -2.209], [-4.614, 2.664, -2.209], [-6.152, -5.327, -2.209], [-4.614, -2.664, -2.209], [-3.076, 0.0, -2.209], [-1.538, 2.664, -2.209], [0.0, 0.0, -2.209], [-7.69, -2.664, -0.315], [-6.152, 0.0, -0.315], [-4.614, 2.664, -0.315], [-6.152, -5.327, -0.315], [-4.614, -2.664, -0.315], [-3.076, 0.0, -0.315], [-1.538, 2.664, -0.315], [0.0, 0.0, -0.315], [-9.227, -1.776, 0.315], [-4.614, -4.44, 0.315], [-3.076, -1.776, 0.315], [-7.69, -4.44, 0.315], [-6.152, -1.776, 0.315], [-4.614, 0.888, 0.315], [-3.076, 3.552, 0.315], [-1.538, 0.888, 0.315], [-9.227, -1.776, 2.203], [-4.614, -4.44, 2.203], [-3.076, -1.776, 2.203], [-7.69, -4.44, 2.203], [-6.152, -1.776, 2.203], [-4.614, 0.888, 2.203], [-3.076, 3.552, 2.203], [-1.538, 0.888, 2.203], [-7.69, -6.215, 2.826], [-6.152, -3.552, 2.826], [-4.614, -0.888, 2.826], [-9.227, -3.552, 2.826], [-7.69, -0.888, 2.826], [-6.152, 1.776, 2.826], [-1.538, -0.888, 2.826], [-3.076, 1.776, 2.826], [-7.69, -6.216, 4.721], [-6.15, -3.553, 4.729], [-4.612, -0.888, 4.728], [-9.229, -3.552, 4.724], [-7.687, -0.887, 4.729], [-6.152, 1.775, 4.729], [-1.541, -0.889, 4.726], [-3.077, 1.776, 4.724], [-9.228, -1.775, 5.346], [-4.612, -4.44, 5.363], [-3.078, -1.778, 5.359], [-7.69, -4.442, 5.347], [-6.147, -1.776, 5.359], [-4.614, 0.887, 5.357], [-3.079, 3.551, 5.347], [-1.54, 0.888, 5.346], [-9.232, -1.774, 7.241], [-3.08, 3.549, 7.242], [-1.54, 0.887, 7.242], [-7.693, -4.446, 7.243], [-4.615, 0.886, 7.256], [-3.078, -1.783, 7.261], [-6.143, -1.779, 7.263], [-4.608, -4.442, 7.267], [-7.694, -2.667, 7.833], [-0.004, -0.003, 7.843], [-1.546, 2.662, 7.854], [-4.614, 2.66, 7.869], [-3.075, -0.002, 7.864], [-6.152, -5.325, 7.868], [-6.145, -0.002, 7.892], [-4.61, -2.673, 7.9], [-7.703, -2.673, 9.721], [-3.075, 5.313, 9.753], [-1.56, 2.671, 9.775], [-3.062, 0.008, 9.766], [-4.601, 2.67, 9.784], [-6.165, -5.333, 9.785], [-6.132, -0.011, 9.816], [-4.612, -2.678, 9.835], [-9.235, -1.783, 10.32], [-7.705, -4.441, 10.335], [-1.517, 0.9, 10.341], [-3.086, 3.56, 10.382], [-6.17, -1.804, 10.348], [-4.59, 0.895, 10.399], [-3.072, -1.771, 10.375], [-4.61, -4.462, 10.417], [-8.064, -4.311, 12.313], [-9.225, -1.976, 12.343], [-6.572, -1.953, 12.311], [-1.32, 0.724, 12.351], [-4.158, 1.099, 12.386], [-2.772, -1.508, 12.336], [-7.666, 0.402, 12.401], [-3.204, 3.678, 12.593], [-4.8, -0.995, 13.782], [-7.378, -5.96, 14.072], [-5.95, -3.722, 14.13], [-2.216, 2.128, 14.376], [-4.878, 2.856, 14.522], [-10.403, -3.12, 14.84], [-6.472, 0.713, 14.947], [-8.106, -3.711, 15.702], [-6.28, -1.802, 15.807], [-3.725, -1.204, 16.053], [-8.573, -0.72, 16.019], [-8.038, -6.322, 16.509], [-3.115, 1.193, 16.593], [-4.972, -3.675, 17.054], [-5.413, 2.246, 16.992], [-3.817, 4.313, 17.166], [-5.502, -0.258, 17.789], [-7.225, -2.338, 18.069], [-9.114, -4.34, 18.158], [-3.136, -0.946, 18.722], [-1.44, 1.035, 18.674], [-6.466, -6.551, 18.749], [-3.699, 2.236, 19.145], [-6.34, 1.806, 19.326], [-5.948, -4.151, 19.582], [-3.155, 4.602, 20.115], [-8.231, -2.906, 20.395], [-6.313, -0.909, 20.273], [-8.166, -5.424, 20.573], [-2.283, 0.654, 21.03], [-3.937, -1.629, 21.284], [-5.797, -6.207, 21.72], [-4.187, -4.218, 21.493], [-4.726, 1.655, 21.708], [-6.262, -2.773, 22.18]]}, "structure_relaxed_in_r2scan": {"lattice_angstrom": [[-3.076, 5.327, 0.0], [-7.689, -7.991, 0.0], [-1.378, -4.207, 37.654]], "species": ["Ga", "Ga", "Ga", "Ga", "Pd", "Pd", "Pd", "Ga", "Ga", "Ga", "Ga", "Ga", "Ga", "Ga", "Si", "Si", "Si", "Si", "Si", "Si", "Si", "Si", "C", "C", "C", "C", "C", "C", "C", "C", "Si", "Si", "Si", "Si", "Si", "Si", "Si", "Si", "C", "C", "C", "C", "C", "C", "C", "C", "Si", "Si", "Si", "Si", "Si", "Si", "Si", "Si", "C", "C", "C", "C", "C", "C", "C", "C", "Si", "Si", "Si", "Si", "Si", "Si", "Si", "Si", "C", "C", "C", "C", "C", "C", "C", "C", "Si", "Si", "Si", "Si", "Si", "Si", "Si", "Si", "C", "C", "C", "C", "C", "C", "C", "C", "Si", "Si", "Si", "Si", "Si", "Si", "Si", "Si", "C", "C", "C", "C", "C", "C", "C", "C", "Si", "Si", "Si", "Si", "Si", "Si", "Si", "Si", "C", "C", "C", "C", "C", "C", "C", "C", "Si", "Si", "Si", "Si", "Si", "Si", "Si", "Si", "C", "C", "C", "C", "C", "C", "C", "C", "Si", "Si", "Si", "Si", "Si", "Si", "Si", "Si", "C", "C", "C", "C", "C", "C", "C", "C", "Ga", "Ga", "Ga", "Ga", "Ga", "Ga", "Ga", "Pd", "Ga", "Pd", "Ga", "Ga", "Ga", "Ga", "Ga", "Ga", "Pd", "Ga", "Ga", "Ga", "Ga", "Ga", "Pd", "Ga", "Ga", "Ga", "Ga", "Ga", "Pd", "Ga", "Ga", "Ga", "Ga", "Ga", "Pd", "Ga", "Ga", "Ga", "Ga", "Ga", "Pd", "Ga", "Ga"], "cartesian_positions_angstrom": [[-4.902, -4.598, -15.078], [-7.516, -5.124, -15.161], [-6.765, -1.694, -14.615], [-1.424, -1.252, -14.396], [-9.604, -3.684, -14.562], [-4.487, -0.512, -13.851], [-6.185, -5.205, -12.909], [-4.82, -2.858, -12.868], [-4.749, 2.111, -12.895], [-2.494, 0.431, -12.782], [-1.257, 2.644, -12.789], [-7.438, -7.531, -12.761], [-7.775, -2.971, -12.769], [-6.626, 0.15, -12.734], [-6.164, -5.32, -10.456], [-3.037, 0.01, -10.403], [-4.614, 2.635, -10.441], [-4.641, -2.661, -10.398], [-7.679, -7.97, -10.394], [-9.206, -5.312, -10.382], [-7.715, -2.672, -10.37], [-6.184, -0.002, -10.36], [-3.075, -1.783, -9.833], [-3.09, 3.548, -9.812], [-4.609, 0.867, -9.803], [-9.226, -1.756, -9.747], [-6.168, -1.776, -9.768], [-1.525, 0.902, -9.735], [-4.635, -4.427, -9.755], [-7.681, -4.436, -9.734], [-3.074, -1.778, -7.899], [-3.082, 3.551, -7.893], [-4.611, 0.885, -7.888], [-9.23, -1.764, -7.867], [-1.533, 0.894, -7.86], [-4.627, -4.434, -7.869], [-7.688, -4.439, -7.86], [-6.159, -1.776, -7.868], [-4.612, -0.891, -7.27], [-6.151, 1.776, -7.269], [-9.237, -3.55, -7.258], [-1.544, -0.891, -7.264], [-3.082, 1.777, -7.26], [-7.69, -0.883, -7.245], [-7.691, -6.212, -7.234], [-6.156, -3.546, -7.238], [-7.69, -6.214, -5.346], [-6.155, -3.549, -5.347], [-4.613, -0.889, -5.36], [-9.232, -3.551, -5.356], [-7.691, -0.886, -5.349], [-6.152, 1.777, -5.36], [-1.54, -0.891, -5.359], [-3.079, 1.778, -5.358], [-9.228, -1.776, -4.722], [-4.613, -4.437, -4.725], [-3.076, -1.776, -4.73], [-7.693, -4.437, -4.722], [-6.15, -1.772, -4.725], [-4.614, 0.887, -4.731], [-3.078, 3.552, -4.727], [-1.541, 0.887, -4.728], [-9.227, -1.776, -2.832], [-4.614, -4.44, -2.832], [-3.076, -1.776, -2.832], [-7.69, -4.44, -2.832], [-6.152, -1.776, -2.832], [-4.614, 0.888, -2.832], [-3.076, 3.552, -2.832], [-1.538, 0.888, -2.832], [-7.69, -2.664, -2.209], [-6.152, 0.0, -2.209], [-4.614, 2.664, -2.209], [-6.152, -5.327, -2.209], [-4.614, -2.664, -2.209], [-3.076, 0.0, -2.209], [-1.538, 2.664, -2.209], [0.0, 0.0, -2.209], [-7.69, -2.664, -0.315], [-6.152, 0.0, -0.315], [-4.614, 2.664, -0.315], [-6.152, -5.327, -0.315], [-4.614, -2.664, -0.315], [-3.076, 0.0, -0.315], [-1.538, 2.664, -0.315], [0.0, 0.0, -0.315], [-9.227, -1.776, 0.315], [-4.614, -4.44, 0.315], [-3.076, -1.776, 0.315], [-7.69, -4.44, 0.315], [-6.152, -1.776, 0.315], [-4.614, 0.888, 0.315], [-3.076, 3.552, 0.315], [-1.538, 0.888, 0.315], [-9.227, -1.776, 2.203], [-4.614, -4.44, 2.203], [-3.076, -1.776, 2.203], [-7.69, -4.44, 2.203], [-6.152, -1.776, 2.203], [-4.614, 0.888, 2.203], [-3.076, 3.552, 2.203], [-1.538, 0.888, 2.203], [-7.69, -6.215, 2.826], [-6.152, -3.552, 2.826], [-4.614, -0.888, 2.826], [-9.227, -3.552, 2.826], [-7.69, -0.888, 2.826], [-6.152, 1.776, 2.826], [-1.538, -0.888, 2.826], [-3.076, 1.776, 2.826], [-7.693, -6.215, 4.721], [-6.15, -3.551, 4.729], [-4.614, -0.888, 4.729], [-9.23, -3.551, 4.724], [-7.689, -0.886, 4.729], [-6.153, 1.776, 4.729], [-1.542, -0.888, 4.726], [-3.08, 1.776, 4.724], [-9.23, -1.772, 5.344], [-4.611, -4.438, 5.363], [-3.078, -1.777, 5.361], [-7.69, -4.441, 5.345], [-6.148, -1.773, 5.361], [-4.616, 0.889, 5.358], [-3.08, 3.551, 5.346], [-1.542, 0.889, 5.347], [-9.234, -1.771, 7.234], [-3.081, 3.552, 7.238], [-1.541, 0.892, 7.24], [-7.694, -4.442, 7.236], [-4.618, 0.89, 7.255], [-3.081, -1.781, 7.262], [-6.146, -1.775, 7.262], [-4.613, -4.436, 7.264], [-7.696, -2.664, 7.833], [-0.004, -0.001, 7.841], [-1.546, 2.669, 7.855], [-4.614, 2.665, 7.874], [-3.077, 0.002, 7.865], [-6.154, -5.323, 7.868], [-6.148, 0.005, 7.892], [-4.612, -2.668, 7.905], [-7.711, -2.67, 9.713], [-3.081, 5.321, 9.741], [-1.561, 2.673, 9.766], [-3.069, 0.008, 9.762], [-4.61, 2.672, 9.79], [-6.174, -5.334, 9.777], [-6.149, -0.006, 9.81], [-4.625, -2.673, 9.838], [-9.246, -1.785, 10.323], [-7.712, -4.439, 10.342], [-1.523, 0.904, 10.34], [-3.091, 3.565, 10.377], [-6.185, -1.798, 10.351], [-4.602, 0.896, 10.405], [-3.08, -1.77, 10.391], [-4.627, -4.46, 10.422], [-8.052, -4.292, 12.302], [-9.219, -1.972, 12.32], [-6.569, -1.857, 12.29], [-1.353, 0.694, 12.325], [-4.183, 1.07, 12.378], [-2.778, -1.502, 12.34], [-7.745, 0.445, 12.392], [-3.176, 3.699, 12.592], [-4.789, -1.023, 13.809], [-7.281, -5.914, 14.072], [-5.967, -3.599, 14.064], [-2.137, 2.174, 14.294], [-4.871, 2.706, 14.404], [-10.317, -3.092, 14.78], [-6.534, 0.671, 14.892], [-8.037, -3.699, 15.724], [-6.221, -1.794, 15.865], [-3.654, -1.179, 16.06], [-8.577, -0.76, 16.102], [-8.136, -6.361, 16.394], [-3.11, 1.21, 16.475], [-4.951, -3.666, 17.028], [-5.428, 2.186, 16.918], [-3.821, 4.259, 17.122], [-5.431, -0.279, 17.854], [-7.2, -2.277, 18.111], [-9.095, -4.348, 18.132], [-3.117, -0.947, 18.747], [-1.414, 1.026, 18.598], [-6.496, -6.597, 18.71], [-3.697, 2.236, 19.073], [-6.366, 1.836, 19.301], [-5.926, -4.209, 19.574], [-3.13, 4.6, 20.074], [-8.192, -2.934, 20.357], [-6.296, -0.896, 20.317], [-8.139, -5.466, 20.546], [-2.292, 0.663, 20.929], [-3.88, -1.673, 21.377], [-5.754, -6.226, 21.758], [-4.184, -4.223, 21.511], [-4.707, 1.703, 21.595], [-6.276, -2.836, 22.194]]}}], "run_times": ["structure search with the learned potential PET-MAD (201 atoms): 997 s on 16 vCPUs (AMD EPYC).", "r²SCAN relaxation in our DFT code (201 atoms): 176 s on 16 vCPUs (AMD EPYC).", "r²SCAN single point in our DFT code (201 atoms): 1,270 s on 16 vCPUs (AMD EPYC)."]}